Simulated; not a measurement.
{"formula": "ScAlO3", "space_group": "Pnma", "property": "point defect", "of": {"defect": "Sc on Al's site"}, "method": {"name": "r²SCAN supercell at one k-point, searched from several starting structures in PBEsol, relaxed in VASP, given its energies by single points in our DFT code, corrected for its size, and set against HSE06's band edges", "program": "VASP 6.6.1 for the supercells' structures, with our DFT code for their energies, our DFT code for the band edges and the permittivity, and pydefect 0.10.1 for the correction", "known_error": "This sort of defect wasn't checked systematically, but donors' levels deeper than 0.1 eV were 0.4 eV from measured ones on average, and anion vacancies' 0.6 eV; formation energies were 0.5 eV off for Schottky and Frenkel pairs, nearly all in halides, and a like calculation of neutral oxygen vacancies was 0.8 eV off. All those tests but the oxygen vacancies' had VASP's energies for the supercells, and not our DFT code's. The cells weren't relaxed again in our DFT code, which would usually change the energies only slightly. A capture's relaxation and emission peak are more sensitive to that."}, "notes": ["Charges from +2 to −2 were calculated, in a supercell of 80 atoms whose images lie 9.9 Å apart. There, at one mean-value k-point, away from Γ, VASP relaxed 15 defect structures with PBEsol, and then, with r²SCAN, the best at each charge that the defect held. A relaxation stops, often at its first step in the second functional, once it is predicted to gain under 4 meV more in the first or 8 meV in the second, and that gain is counted. One that runs out of steps may have up to 50 meV left. The size correction (after Kumagai and Oba) uses a static permittivity of 16 to 20 by axis.", "Where Sc has a partly filled d or f shell, its levels are less sure, since r²SCAN misplaces such a shell.", "O₂ is taken as no richer than at 1000 K and 1 bar, and all else is at 0 K.", "The remaining notes are on the crystal's structure and ground state.", "The gap in r²SCAN is typically 20 to 30% too narrow, by our tests."], "caution": "Some of these results are doubtful; see the notes after them.", "values": {"host_band_gap_eV": 6.57, "stable_charges": [0, -1, -2], "transition_levels": [{"charges": "0/-1", "above_valence_band_eV": 5.89, "below_conduction_band_eV": 0.68}, {"charges": "-1/-2", "above_valence_band_eV": 6.22, "below_conduction_band_eV": 0.35}], "formation_energy_with_fermi_level_at_valence_band_top_eV": {"0": 1.14, "-1": 7.03, "-2": 13.25}, "formation_energy_with_fermi_level_in_mid_gap_eV": 1.14, "growth_for_these_energies": {"favours_the_defect": "most", "chemical_potentials_from_elements_at_0_K_eV": {"Sc": -1.51, "Al": -0.14}, "in_equilibrium_with": ["the phases into which the crystal would decompose, in its place", "solid Sc₃AlO₆ from Alexandria"]}, "unpaired_electrons": {"0": 0, "-1": 1, "-2": 2}, "capture_of_a_carrier": {"charge_before": -1, "captures": "hole", "zero_phonon_line_eV": 5.89, "relaxation_energy_eV": 0.54, "mean_phonon_energy_meV": 79, "huang_rhys_factor": null, "classical_barrier_to_nonradiative_capture_eV": null, "emission_peak_if_radiative_eV": 5.35, "emission_width_at_300_K_eV": 0.51}}, "structure": {"cell": {"a": 5.223, "b": 7.211, "c": 4.929}, "sites": [["Sc", "4c", 0.0695, 0.25, 0.4784], ["Al", "4a", 0, 0, 0], ["O", "4c", 0.4555, 0.25, 0.6208], ["O", "8d", 0.1947, 0.5617, 0.6915]], "relaxed_in": "r²SCAN", "starting_structure": "a measured one from the Crystallography Open Database"}, "ground_state": {"method": "r²SCAN", "program": "our DFT code", "energy_above_hull_meV_per_atom": 15, "magnetic_order": "none"}, "notes_on_the_results": {"notes": ["Aligned by the mean electrostatic potential, HSE06's valence-band top lies 0.77 eV below r²SCAN's, and its conduction-band bottom 0.59 eV above r²SCAN's, whose gap is 5.22 eV with the supercell's settings. Unless it is said below, a deep level stays put while those edges move, so its depth changes by that edge's shift.", "The formation energies and levels are from single points in our DFT code with r²SCAN, at the same k-point, on the structures that VASP relaxed: the perfect cell's and the defect's at charges of +2, +1, 0, −1 and −2, and also as the trapped hole distorts it. The elements' energies are our DFT code's too, as the chemical potentials are. The structures, the spins, the orbitals that decide which states count and the relaxation that follows a capture are VASP's. So are r²SCAN's own gap and band edges above, and the energy by which the perfect crystal traps a carrier, which therefore compares only roughly with the energies here.", "At a charge of 0, it has 6 O at 2.02 to 2.05 Å, where Al had 6 O at 1.88 to 1.91 Å. At a charge of −1, with one unpaired electron and 66% of the atoms' spin on three Sc, it has 6 O at 2.05 Å, where Al had 6 O at 1.88 to 1.91 Å. At a charge of −2, with two unpaired electrons and 68% of the atoms' spin on five Sc, it has 6 O at 2.06 to 2.08 Å, where Al had 6 O at 1.88 to 1.91 Å. At a charge of +1 the defect has the localised hole. It is shared by two O, which close from 2.66 to 2.29 Å and hold 45% and 33% of its orbital.", "These energies put the crystal 15 meV per atom above its competing phases of other formulas, which is within the functional's error, so it is taken as level with them, which narrows the chemical potentials' range or fixes them.", "At a charge of −1 the defect can capture a hole from the valence-band top, which frees 5.89 eV. The atoms then move, by 0.8 amu^½ Å in mass-weighted distance, and give 0.54 eV to phonons, so the emission peaks at 5.35 eV. Of that relaxation, 0.36 eV is the correction for the cell's size, mostly for the ions' polarisation beyond it. The motion and its forces are only those within the cell. By the forces that set off that motion, the phonons' mean energy is 79 meV. That makes the band 0.49 eV wide at half its height in the cold, and 0.51 eV at 300 K. The classical barrier to capture and the Huang–Rhys factor are too sensitive to the small forces that were left on the initial structure to be given. Any error in HSE06's gap passes into these energies. Stiff modes rule the phonons' mean energy, so a Huang–Rhys factor made from it would be a lower bound. The hole is taken from its band's edge, though by this method it first traps itself in this crystal, by 0.43 eV, which would lower the zero-phonon line by as much. In our tests in GaN, this method's emission peaks were 0.15 to 0.9 eV too low.", "A hole traps itself beside it by 0.56 eV, and in the perfect crystal by 0.43 eV, both by VASP, so the defect hardly binds it, and the energy and levels at a charge of +1 aren't counted.", "These numbers aren't settled, and are only for information. With the Fermi level at the valence-band top, the formation energy came out at 1.74 eV at a charge of +2 and 0.57 eV at +1. A localised carrier's energy is from an orbital of the distorted cell without it, and moves with its band edge from r²SCAN to HSE06. Counted from the valence-band top, the runs put the level (+1/0) at 0.56 eV.", "The level (−1/−2) lies inside r²SCAN's own conduction band, and would leave the gap if it moved with that edge to HSE06's. By this method, the last electron at a charge of −1 and −2 is bound hardly more deeply, if at all, than one that traps itself in the perfect crystal, which gains 0.58 eV with its self-interaction avoided. So it may belong or pass to the host, and those charges may not be stable. Each charge's spin was chosen in PBEsol, at a k-point that splits degenerate levels, so a higher one may be the true one. An electron that might trap itself beside it wasn't sought. Only the nearest neighbours are listed, so longer bonds may be left out. HSE06 often makes so wide a gap too narrow, by a few tenths of an eV or, in the widest, by over 2 eV, so levels may lie further from one edge or both than is given, and one just inside the true gap may be missed. The edges' error also passes into the formation energies of charged states, and of those with a shallow or localised carrier."]}, "run_times": {"this_property": ["Our DFT code, r²SCAN single point, 8 runs: from 7 s (20 atoms, 72 k-points) to 57 s (80 atoms, 1 k-point, spin-polarised, charged cell) on 4 vCPUs, summing to 4.6 min.", "Our DFT code, HSE06 single point with band energies (20 atoms, 36 k-points, bands at 4 k-points): 47 s on 16 vCPUs (AMD EPYC).", "Our DFT code, r²SCAN single point with band energies, 2 runs (20 atoms, 96 k-points): 12 s (bands at 14 k-points) and 13 s (bands at 4 k-points) on 4 vCPUs.", "Our DFT code, r²SCAN DFPT Γ-point phonons, permittivity and Born charges with their ground state (20 atoms, 72 k-points, further k-points of its own for the field's response): 28 s on 16 vCPUs (AMD EPYC).", "pydefect, finite-size charge corrections, 25 runs: 2 to 3 s each on 4 vCPUs, summing to 52 s.", "Its runs, timed or not, include those on the perfect crystal, and any on an element, but not those behind its hull of competing phases."]}}